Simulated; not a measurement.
{"formula": "Be2TeSe", "space_group": "P-4m2", "property": "Seebeck coefficient against doping and temperature", "of": {"carriers": "holes"}, "method": {"name": "Boltzmann equation at a constant relaxation time, on r²SCAN's bands with spin–orbit coupling", "program": "The DFT code and BoltzTraP2 26.3.1", "known_error": "In our only tests with gaps over 1 eV in r²SCAN, on three oxides and TiCoSb, whose gaps reach 2.2 eV, it fell short of all 14 measured coefficients, typically by a third."}, "notes": ["BoltzTraP2 interpolated the bands from 193 k-points that symmetry leaves distinct, and misses further points near the edges by about 1 meV.", "Each mass is that of one parabolic band with as many holes and the same conductivity or Seebeck coefficient.", "The values without an axis are for grains of all orientations side by side.", "While one sign of carrier conducts, the coefficient depends on how the relaxation time changes with energy, and not on its length. The second set of values has scattering in proportion to the density of states, which in doped crystals missed measurements by more, nearly always falling short, and sometimes had the wrong sign.", "Doping only moves the Fermi level in the static crystal's bands, which is crude at 10²¹ per cm³. Phonon drag and polarons are left out, and whether the crystal can be so doped or so heated isn't calculated.", "The remaining notes are on the crystal's structure and ground state.", "The gap in r²SCAN is typically 20 to 30% too narrow, by our tests.", "With spin–orbit coupling a gap in r²SCAN is usually too narrow, so it needn't be nearer the real one than the gap without."], "caution": "Some of these results are doubtful; see the notes after them.", "values": {"net_doping_per_cm3": [1e+18, 1e+19, 1e+20, 1e+21], "seebeck_coefficient_microvolt_per_K": {"300 K": [372, 193, 93, 34], "600 K": [514, 323, 170, 68], "900 K": [602, 407, 231, 103]}, "seebeck_coefficient_with_scattering_by_density_of_states_microvolt_per_K": {"300 K": [292, 116, 30, 11], "600 K": [404, 215, 77, 23], "900 K": [482, 288, 125, 36]}, "seebeck_coefficient_by_axis_microvolt_per_K": {"a": {"300 K": [368, 190, 92, 35], "600 K": [511, 320, 169, 70], "900 K": [602, 406, 231, 106]}, "c": {"300 K": [380, 202, 97, 32], "600 K": [522, 330, 172, 64], "900 K": [604, 408, 229, 93]}}, "conductivity_over_relaxation_time_1e18_per_ohm_m_s": {"300 K": [0.068, 0.63, 5.1, 44], "600 K": [0.056, 0.55, 5.0, 43], "900 K": [0.051, 0.5, 4.8, 42]}, "conductivity_over_relaxation_time_by_axis_1e18_per_ohm_m_s": {"a": {"300 K": [0.075, 0.69, 5.4, 47], "600 K": [0.06, 0.59, 5.3, 46], "900 K": [0.054, 0.54, 5.1, 45]}, "c": {"300 K": [0.053, 0.51, 4.5, 38], "600 K": [0.047, 0.46, 4.4, 37], "900 K": [0.044, 0.43, 4.2, 35]}}, "fermi_level_below_the_valence_band_top_eV": {"300 K": [-0.04, 0.03, 0.15, 0.43], "600 K": [-0.16, -0.04, 0.12, 0.42], "900 K": [-0.31, -0.13, 0.08, 0.4]}, "conductivity_mass_in_electron_masses": {"300 K": [0.42, 0.45, 0.56, 0.64], "600 K": [0.51, 0.52, 0.57, 0.66], "900 K": [0.56, 0.56, 0.59, 0.67]}, "seebeck_mass_in_electron_masses": {"300 K": [0.39, 0.42, 0.71, 1.1], "600 K": [0.58, 0.61, 0.79, 1.2], "900 K": [0.78, 0.79, 0.89, 1.2]}, "highest_power_factor_over_relaxation_time_1e10_W_per_m_K2_s": {"300 K": 5.6, "600 K": 20, "900 K": 44}, "doping_at_that_power_factor_per_cm3": {"300 K": 3e+20, "600 K": 7e+20, "900 K": 1e+21}, "seebeck_coefficient_at_that_power_factor_microvolt_per_K": {"300 K": 59, "600 K": 80, "900 K": 103}, "with_a_coefficient_of_at_least_100_microvolt_per_K": {"highest_power_factor_over_relaxation_time_1e10_W_per_m_K2_s": {"300 K": 4.0, "600 K": 20}, "doping_at_that_power_factor_per_cm3": {"300 K": 8e+19, "600 K": 4e+20}, "seebeck_coefficient_at_that_power_factor_microvolt_per_K": {"300 K": 100, "600 K": 101}}, "gap_of_these_bands_eV": 2.04}, "structure": {"cell": {"a": 3.834, "c": 5.407}, "sites": [["Be", "2g", 0, 0.5, 0.2705], ["Te", "1a", 0, 0, 0], ["Se", "1c", 0.5, 0.5, 0.5]], "relaxed_in": "r²SCAN", "starting_structure": "a calculated one from the Open Quantum Materials Database"}, "ground_state": {"method": "r²SCAN", "program": "dft", "energy_above_hull_meV_per_atom": 42, "magnetic_order": "none"}, "notes_on_the_results": {"notes": ["The bands have a gap of 2.04 eV, against a gap of 2.29 eV without spin–orbit coupling.", "Within 0.3 eV of their top, the valence bands have maxima at Γ (one valley) and at Γ (one valley, 0.15 eV lower).", "The highest power factor is sought among the dopings of 10¹⁷ to 10²¹ per cm³ that give the coefficient the carriers' own sign, and leave the Fermi level within 0.5 eV of the gap. At 900 K it is still rising at one of those limits. At 300 and 600 K its coefficient is under 100 μV/K in size, so the carriers' own conduction of heat would leave a poor thermoelectric."]}, "run_times": {"this_property": ["r²SCAN+SOC single point with band energies, 3 runs (4 atoms, 108 k-points): from 9 s (bands at 58 k-points) to 15 s (bands at 103 k-points) on 4 vCPUs (AMD EPYC), summing to 39 s.", "BoltzTraP2, band interpolation and Boltzmann transport (4 atoms, 10 bands, 193 irreducible k-points): 9 s on 4 vCPUs (AMD EPYC).", "BoltzTraP2, band interpolation and search for valleys (4 atoms, 10 bands, 193 irreducible k-points): 5 s on 4 vCPUs (AMD EPYC).", "Together these used 3.5 vCPU-minutes."]}}